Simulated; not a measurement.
{"material": "amorphous Hf₀.₈Al₀.₂O₁.₉ on Si₃Ge", "family": "amorphous insulators on silicon, germanium and other cubic channels", "design": {"channel": "Si3Ge", "host": "Hf", "guest": "Al", "share": 0.2, "nitrogen": 0}, "what": "one periodic stack of amorphous Hf₀.₈Al₀.₂O₁.₉ and Si₃Ge(001), with two interfaces", "formula": "Al8Hf32Ge24O92Si64", "method": "A stack is periodic, with two abrupt interfaces on Si₃Ge(001), and has no native oxide, interlayer, hydrogen or fixed charge. The insulator has just enough extra anions to take the electrons of the faces' cut bonds. The channel is an unstrained, ordered cell of eight atoms, and not a random alloy. The insulator was melted and quenched between the faces by the learned potential PET-MAD, with every mass set to 25 u, under restraints that keep the channel whole, its back bonds free of anions, the anions apart and the film unpolarised. Then r²SCAN relaxed it for up to about eight steps at one k-point, with the channel's inner planes held, and lined up the two sides by the potentials at their atoms. The insulator's edges are medians over 6 cells of the glass alone, which PET-MAD quenched and r²SCAN relaxed. They are from PBE0 with 1/ε∞ of exact exchange, in one snapshot of PET-MAD's zero-point and 300 K vibrations. The channel's edges are HSE06's at r²SCAN's lattice, with the valence edge raised as spin–orbit coupling raises r²SCAN's. The code is our DFT code, but for the channel's lattice and spin–orbit shift and the glass's ε∞, which are VASP's.", "check_against_measurements": {"summary": "This method failed its check, against internal photoemission from one group on 12 channels and photoemission from seven groups on silicon. Between channels, a change in the insulator's conduction edge over the channel's valence edge was 0.68 eV off (root mean square), where 0.5 was allowed and predicting no change gives 0.70. A change of insulator was 0.69 eV off for electrons, against 0.64, and 0.87 for holes, against 0.92. Without silica, both were about twice as far off as predicting no change. Against internal photoemission, the conduction edges of insulators other than silica lay 0.5 eV too low on silicon, on average, and 0.5 eV too high on germanium. Barriers for holes were 0.7 eV too high on average, and Al₂O₃'s and HfO₂'s on silicon 0.9 to 2.3 eV too high. Nine of the alloy channels weren't compared, SiGe among them. The channel's gap, which the barrier for electrons subtracts, is unchecked, as are the density, the permittivity and the bonds.", "properties": {}}, "caveats": ["The potential feels no long-range field, and it sets where the ions near the interface end up, and so the interface's dipole. Melting eight pairs again in r²SCAN moved their mean barriers by up to 0.7 eV, and the standard errors leave that out.", "A stack has a gap if r²SCAN gives it over 0.3 eV at its one k-point. The others are averaged in, and the mean is unsound if they are the majority.", "By our own rule, a cell is partly crystallised if its cations' strongest Bragg peak is over half a perfect crystal's. Glassy ones have 0.15 to 0.4 of it, and some lie between.", "The hybrid's gaps of these glasses can miss those of real films by about 2 eV either way. Silica's is 9.9 eV against a measured 8.9 (Afanas'ev and Stesmans, 2000)."], "against_photoemission": "This very pair wasn't compared. In the check's HfO₂ on Si, the insulator's conduction edge over the channel's valence edge is 0.65 eV below the median of 3 series of measurements (whose values span 0.1 eV), and the barrier for holes is 1.12 eV above the median of 6 series of measurements (whose values span 0.6 eV). In the check's Hf₀.₉Si₀.₁O₂ on Si, the insulator's conduction edge over the channel's valence edge is 0.25 eV below one group's measured value, and the barrier for holes is 0.63 eV above one group's measured value. This design may miss by another amount.", "this_stack": {"electron_barrier_ev": 1.065, "hole_barrier_ev": 4.409, "r2scan_gap_at_one_k_point_ev": 1.184}, "mean_of_all_stacks": {"electron_barrier_ev": 1.538, "hole_barrier_ev": 3.936, "percent_with_a_gap": 100.0}, "partly_crystallised": false, "strongest_bragg_peak_of_the_cations": 0.207, "mean_atom_of_the_channel_faces": {"bonds_to_insulator_anions": 2.062, "bonds_to_insulator_cations": 0.0, "bonds_along_the_face": 0.0, "share_with_under_four_bonds": 0.0}, "largest_force_left_ev_angstrom": 0.122, "quench_ps": 13.8, "structure_from_learned_potential": {"lattice_angstrom": [[10.99, 0.0, 0.0], [0.0, 10.99, 0.0], [0.0, 0.0, 30.648]], "sites_fractional": [["Si", 0.9823, 0.9781, 0.4468], ["Si", 0.2707, 0.2701, 0.4534], ["Si", 0.0683, 0.5369, 0.4588], ["Si", 0.2632, 0.7463, 0.4408], ["Si", 0.4621, 0.9551, 0.4576], ["Si", 0.7634, 0.2464, 0.4474], ["Si", 0.4912, 0.4608, 0.451], ["Si", 0.7769, 0.7744, 0.4467], ["Ge", 0.1343, 0.3808, 0.407], ["Si", 0.3742, 0.1164, 0.4114], ["Ge", 0.1251, 0.8706, 0.4023], ["Si", 0.3941, 0.6157, 0.4043], ["Ge", 0.6251, 0.3582, 0.4028], ["Si", 0.8891, 0.129, 0.4027], ["Ge", 0.6208, 0.8764, 0.4072], ["Si", 0.893, 0.6222, 0.4111], ["Si", 0.0075, 0.2566, 0.3593], ["Ge", 0.2509, 0.0037, 0.3598], ["Si", 0.998, 0.7449, 0.3591], ["Ge", 0.2573, 0.503, 0.3585], ["Si", 0.4936, 0.2391, 0.3599], ["Ge", 0.7504, 0.0052, 0.36], ["Si", 0.5045, 0.7498, 0.3591], ["Ge", 0.7554, 0.5007, 0.3624], ["Si", 0.1236, 0.1264, 0.3138], ["Si", 0.3764, 0.3736, 0.3138], ["Si", 0.1236, 0.6264, 0.3138], ["Si", 0.3764, 0.8736, 0.3138], ["Si", 0.6236, 0.1264, 0.3138], ["Si", 0.8764, 0.3736, 0.3138], ["Si", 0.6236, 0.6264, 0.3138], ["Si", 0.8764, 0.8736, 0.3138], ["Si", 0.9986, 0.0014, 0.2699], ["Si", 0.2514, 0.2486, 0.2699], ["Si", 0.9986, 0.5014, 0.2699], ["Si", 0.2514, 0.7486, 0.2699], ["Si", 0.4986, 0.0014, 0.2699], ["Si", 0.7514, 0.2486, 0.2699], ["Si", 0.4986, 0.5014, 0.2699], ["Si", 0.7514, 0.7486, 0.2699], ["Ge", 0.1236, 0.3736, 0.2251], ["Si", 0.3764, 0.1264, 0.2251], ["Ge", 0.1236, 0.8736, 0.2251], ["Si", 0.3764, 0.6264, 0.2251], ["Ge", 0.6236, 0.3736, 0.2251], ["Si", 0.8764, 0.1264, 0.2251], ["Ge", 0.6236, 0.8736, 0.2251], ["Si", 0.8764, 0.6264, 0.2251], ["Si", 0.9986, 0.2486, 0.1793], ["Ge", 0.2514, 0.0014, 0.1793], ["Si", 0.9986, 0.7486, 0.1793], ["Ge", 0.2514, 0.5014, 0.1793], ["Si", 0.4986, 0.2486, 0.1793], ["Ge", 0.7514, 0.0014, 0.1793], ["Si", 0.4986, 0.7486, 0.1793], ["Ge", 0.7514, 0.5014, 0.1793], ["Si", 0.1236, 0.1264, 0.1345], ["Si", 0.3764, 0.3736, 0.1345], ["Si", 0.1236, 0.6264, 0.1345], ["Si", 0.3764, 0.8736, 0.1345], ["Si", 0.6236, 0.1264, 0.1345], ["Si", 0.8764, 0.3736, 0.1345], ["Si", 0.6236, 0.6264, 0.1345], ["Si", 0.8764, 0.8736, 0.1345], ["Si", 0.0019, 0.0007, 0.0897], ["Si", 0.2465, 0.254, 0.088], ["Si", 0.0019, 0.5032, 0.0896], ["Si", 0.2505, 0.748, 0.0914], ["Si", 0.4969, 0.0102, 0.0881], ["Si", 0.751, 0.2493, 0.0917], ["Si", 0.5066, 0.4959, 0.0906], ["Si", 0.7468, 0.7521, 0.0894], ["Ge", 0.1289, 0.3868, 0.0402], ["Si", 0.379, 0.1442, 0.041], ["Ge", 0.1214, 0.8645, 0.0452], ["Si", 0.3918, 0.6375, 0.0501], ["Ge", 0.604, 0.3437, 0.0455], ["Si", 0.8839, 0.1369, 0.0469], ["Ge", 0.6223, 0.8835, 0.0432], ["Si", 0.8758, 0.6278, 0.0461], ["Si", 0.9822, 0.2727, 0.9979], ["Ge", 0.2717, 0.9779, 0.0038], ["Si", 0.9674, 0.7741, 0.999], ["Ge", 0.2927, 0.5109, 0.9986], ["Si", 0.4106, 0.281, 0.9789], ["Ge", 0.766, 0.006, 0.9999], ["Si", 0.484, 0.7713, 0.9996], ["Ge", 0.7595, 0.4661, 0.0104], ["O", 0.4172, 0.3036, 0.8384], ["O", 0.7984, 0.1254, 0.5991], ["O", 0.374, 0.5019, 0.7684], ["O", 0.3551, 0.5786, 0.6683], ["Hf", 0.1577, 0.9872, 0.6447], ["O", 0.017, 0.1595, 0.6573], ["Al", 0.2813, 0.28, 0.6189], ["O", 0.2673, 0.9632, 0.5381], ["O", 0.3237, 0.8934, 0.6326], ["O", 0.5346, 0.6982, 0.9571], ["Hf", 0.9899, 0.5, 0.7148], ["O", 0.5038, 0.7809, 0.7002], ["O", 0.424, 0.3427, 0.6404], ["O", 0.8098, 0.352, 0.4816], ["O", 0.2827, 0.8347, 0.8761], ["O", 0.7113, 0.5049, 0.9562], ["O", 0.3608, 0.8438, 0.4647], ["O", 0.8196, 0.499, 0.7444], ["O", 0.2672, 0.6426, 0.8225], ["Al", 0.5675, 0.3984, 0.6565], ["O", 0.7384, 0.9666, 0.659], ["O", 0.464, 0.7496, 0.8074], ["O", 0.0367, 0.0305, 0.4921], ["O", 0.7738, 0.147, 0.724], ["O", 0.52, 0.1563, 0.7781], ["O", 0.2661, 0.723, 0.7457], ["O", 0.2348, 0.0096, 0.8204], ["O", 0.8909, 0.6686, 0.826], ["Hf", 0.3872, 0.0936, 0.7359], ["O", 0.0314, 0.2404, 0.5622], ["Hf", 0.7788, 0.3311, 0.7169], ["O", 0.8608, 0.0634, 0.8149], ["Al", 0.0029, 0.7743, 0.6852], ["O", 0.2499, 0.5901, 0.9506], ["O", 0.4899, 0.208, 0.9422], ["Hf", 0.7001, 0.123, 0.789], ["O", 0.085, 0.848, 0.7993], ["O", 0.7434, 0.9363, 0.5524], ["O", 0.214, 0.2998, 0.6727], ["O", 0.2722, 0.2905, 0.9617], ["O", 0.5684, 0.5004, 0.8118], ["Hf", 0.8438, 0.9732, 0.7156], ["O", 0.8762, 0.8802, 0.46], ["O", 0.7498, 0.0522, 0.9454], ["O", 0.7172, 0.6185, 0.8794], ["O", 0.1177, 0.1924, 0.7865], ["O", 0.0456, 0.6059, 0.7687], ["Hf", 0.4068, 0.9384, 0.5762], ["O", 0.0383, 0.982, 0.5881], ["Hf", 0.503, 0.351, 0.7774], ["Hf", 0.136, 0.0812, 0.5414], ["Hf", 0.63, 0.1079, 0.6464], ["O", 0.5064, 0.0004, 0.5076], ["O", 0.5713, 0.4886, 0.4942], ["Al", 0.9752, 0.7409, 0.7845], ["O", 0.2271, 0.3775, 0.5799], ["O", 0.7051, 0.1356, 0.4766], ["Hf", 0.2548, 0.6609, 0.8923], ["O", 0.6927, 0.3107, 0.7776], ["Hf", 0.814, 0.5574, 0.6216], ["O", 0.437, 0.4311, 0.9787], ["Hf", 0.5679, 0.8148, 0.7577], ["Hf", 0.7086, 0.4184, 0.5297], ["Hf", 0.2865, 0.8323, 0.8022], ["Hf", 0.1998, 0.9978, 0.8896], ["Hf", 0.537, 0.2337, 0.8822], ["O", 0.6552, 0.1145, 0.8564], ["O", 0.6351, 0.27, 0.5514], ["Al", 0.1637, 0.2669, 0.9228], ["O", 0.0612, 0.4674, 0.5056], ["Hf", 0.9172, 0.261, 0.6122], ["O", 0.8924, 0.4056, 0.6617], ["Hf", 0.7448, 0.5534, 0.8054], ["Hf", 0.6509, 0.0944, 0.5352], ["Hf", 0.044, 0.03, 0.8041], ["Hf", 0.5784, 0.5671, 0.9163], ["Hf", 0.8304, 0.0521, 0.8869], ["O", 0.2432, 0.1748, 0.8832], ["O", 0.6267, 0.3822, 0.8913], ["O", 0.9927, 0.7294, 0.9502], ["O", 0.6927, 0.9537, 0.7576], ["O", 0.2455, 0.1219, 0.6055], ["O", 0.1337, 0.3692, 0.8788], ["O", 0.7057, 0.5787, 0.5655], ["O", 0.1618, 0.4373, 0.8038], ["O", 0.6631, 0.5225, 0.6498], ["O", 0.2034, 0.2372, 0.5017], ["O", 0.9427, 0.514, 0.9075], ["Al", 0.2146, 0.5706, 0.7702], ["O", 0.1721, 0.4919, 0.7185], ["O", 0.4963, 0.0923, 0.687], ["O", 0.9528, 0.631, 0.6682], ["O", 0.1532, 0.8086, 0.6738], ["O", 0.3807, 0.8668, 0.9835], ["O", 0.9195, 0.804, 0.7349], ["O", 0.8479, 0.4105, 0.5809], ["O", 0.1674, 0.6507, 0.4663], ["O", 0.5309, 0.3937, 0.7136], ["O", 0.8675, 0.36, 0.9801], ["O", 0.0423, 0.2194, 0.9543], ["Hf", 0.335, 0.4225, 0.6995], ["O", 0.7122, 0.7297, 0.4914], ["Hf", 0.0258, 0.4964, 0.8463], ["O", 0.4028, 0.9316, 0.7627], ["Hf", 0.8951, 0.7046, 0.895], ["O", 0.5377, 0.0642, 0.5927], ["O", 0.859, 0.4273, 0.8371], ["O", 0.9587, 0.9155, 0.6627], ["O", 0.9976, 0.0472, 0.7384], ["O", 0.6814, 0.281, 0.6585], ["Hf", 0.8615, 0.9399, 0.6047], ["Al", 0.1307, 0.3552, 0.5371], ["Al", 0.4317, 0.5933, 0.8175], ["O", 0.9633, 0.3186, 0.7315], ["O", 0.5103, 0.7955, 0.5679], ["O", 0.3773, 0.3704, 0.4653], ["O", 0.2082, 0.0084, 0.9521], ["O", 0.2251, 0.061, 0.702], ["O", 0.8176, 0.7564, 0.6024], ["O", 0.4232, 0.5784, 0.8777], ["Hf", 0.8141, 0.392, 0.9082], ["O", 0.0284, 0.0252, 0.8729], ["O", 0.8622, 0.2301, 0.8942], ["Hf", 0.3335, 0.747, 0.684], ["O", 0.6912, 0.6963, 0.7721], ["Hf", 0.0993, 0.202, 0.7153], ["O", 0.8726, 0.8842, 0.9947], ["Hf", 0.6786, 0.7556, 0.5529], ["Hf", 0.232, 0.2834, 0.8256], ["O", 0.0809, 0.6601, 0.8724], ["O", 0.3282, 0.2706, 0.7531], ["O", 0.8382, 0.8685, 0.8861]]}, "structure_after_r2scan": {"lattice_angstrom": [[10.99, 0.0, 0.0], [0.0, 10.99, 0.0], [0.0, 0.0, 30.648]], "sites_fractional": [["Si", 0.975, 0.9768, 0.4452], ["Si", 0.2648, 0.2695, 0.4525], ["Si", 0.0619, 0.5365, 0.4567], ["Si", 0.2575, 0.7444, 0.4399], ["Si", 0.4538, 0.9543, 0.4559], ["Si", 0.7562, 0.2454, 0.4474], ["Si", 0.4822, 0.4611, 0.4494], ["Si", 0.7732, 0.771, 0.4461], ["Ge", 0.1295, 0.3799, 0.4063], ["Si", 0.3685, 0.1155, 0.4113], ["Ge", 0.1208, 0.8707, 0.4021], ["Si", 0.3891, 0.6155, 0.4037], ["Ge", 0.6195, 0.358, 0.4028], ["Si", 0.8849, 0.1307, 0.4029], ["Ge", 0.6165, 0.8738, 0.4076], ["Si", 0.8899, 0.621, 0.4109], ["Si", 0.0049, 0.2547, 0.3587], ["Ge", 0.2487, 0.0022, 0.3591], ["Si", 0.9958, 0.7435, 0.3585], ["Ge", 0.2552, 0.5012, 0.3578], ["Si", 0.4912, 0.2375, 0.3594], ["Ge", 0.7479, 0.0041, 0.3601], ["Si", 0.502, 0.748, 0.3587], ["Ge", 0.7536, 0.4995, 0.3621], ["Si", 0.1236, 0.1264, 0.3138], ["Si", 0.3764, 0.3736, 0.3138], ["Si", 0.1236, 0.6264, 0.3138], ["Si", 0.3764, 0.8736, 0.3138], ["Si", 0.6236, 0.1264, 0.3138], ["Si", 0.8764, 0.3736, 0.3138], ["Si", 0.6236, 0.6264, 0.3138], ["Si", 0.8764, 0.8736, 0.3138], ["Si", 0.9986, 0.0014, 0.2699], ["Si", 0.2514, 0.2486, 0.2699], ["Si", 0.9986, 0.5014, 0.2699], ["Si", 0.2514, 0.7486, 0.2699], ["Si", 0.4986, 0.0014, 0.2699], ["Si", 0.7514, 0.2486, 0.2699], ["Si", 0.4986, 0.5014, 0.2699], ["Si", 0.7514, 0.7486, 0.2699], ["Ge", 0.1236, 0.3736, 0.2251], ["Si", 0.3764, 0.1264, 0.2251], ["Ge", 0.1236, 0.8736, 0.2251], ["Si", 0.3764, 0.6264, 0.2251], ["Ge", 0.6236, 0.3736, 0.2251], ["Si", 0.8764, 0.1264, 0.2251], ["Ge", 0.6236, 0.8736, 0.2251], ["Si", 0.8764, 0.6264, 0.2251], ["Si", 0.9986, 0.2486, 0.1793], ["Ge", 0.2514, 0.0014, 0.1793], ["Si", 0.9986, 0.7486, 0.1793], ["Ge", 0.2514, 0.5014, 0.1793], ["Si", 0.4986, 0.2486, 0.1793], ["Ge", 0.7514, 0.0014, 0.1793], ["Si", 0.4986, 0.7486, 0.1793], ["Ge", 0.7514, 0.5014, 0.1793], ["Si", 0.1236, 0.1264, 0.1345], ["Si", 0.3764, 0.3736, 0.1345], ["Si", 0.1236, 0.6264, 0.1345], ["Si", 0.3764, 0.8736, 0.1345], ["Si", 0.6236, 0.1264, 0.1345], ["Si", 0.8764, 0.3736, 0.1345], ["Si", 0.6236, 0.6264, 0.1345], ["Si", 0.8764, 0.8736, 0.1345], ["Si", 0.0014, 0.9995, 0.0895], ["Si", 0.2447, 0.2539, 0.088], ["Si", 0.0002, 0.5041, 0.0895], ["Si", 0.2493, 0.7479, 0.0912], ["Si", 0.4967, 0.0096, 0.0876], ["Si", 0.7489, 0.2509, 0.0918], ["Si", 0.5064, 0.4949, 0.0906], ["Si", 0.7455, 0.7523, 0.0896], ["Ge", 0.1237, 0.3844, 0.0395], ["Si", 0.3721, 0.1411, 0.0403], ["Ge", 0.1169, 0.8604, 0.044], ["Si", 0.3883, 0.6337, 0.05], ["Ge", 0.6002, 0.3414, 0.0442], ["Si", 0.8798, 0.1351, 0.0474], ["Ge", 0.6202, 0.88, 0.0423], ["Si", 0.8709, 0.6267, 0.0456], ["Si", 0.974, 0.2698, 0.9981], ["Ge", 0.2647, 0.9757, 0.003], ["Si", 0.96, 0.7713, 0.9986], ["Ge", 0.2842, 0.5109, 0.9988], ["Si", 0.3992, 0.2752, 0.9785], ["Ge", 0.7639, 0.0031, 0.0008], ["Si", 0.4768, 0.7691, 1.0], ["Ge", 0.753, 0.4654, 0.0114], ["O", 0.3989, 0.3, 0.8375], ["O", 0.7825, 0.1242, 0.5979], ["O", 0.3531, 0.494, 0.7686], ["O", 0.334, 0.5732, 0.6678], ["Hf", 0.1422, 0.9807, 0.6435], ["O", 0.9976, 0.1567, 0.6565], ["Al", 0.2645, 0.2745, 0.6176], ["O", 0.2532, 0.9616, 0.5362], ["O", 0.3064, 0.8861, 0.6303], ["O", 0.5243, 0.6948, 0.9567], ["Hf", 0.9702, 0.496, 0.714], ["O", 0.4875, 0.7717, 0.6999], ["O", 0.4065, 0.3369, 0.6395], ["O", 0.7982, 0.3517, 0.4823], ["O", 0.2632, 0.8281, 0.8746], ["O", 0.697, 0.4988, 0.9565], ["O", 0.3544, 0.8422, 0.4643], ["O", 0.8031, 0.4928, 0.7452], ["O", 0.2475, 0.6356, 0.8216], ["Al", 0.5486, 0.3946, 0.6562], ["O", 0.7221, 0.9647, 0.6575], ["O", 0.4451, 0.7424, 0.8065], ["O", 0.0253, 0.0301, 0.4912], ["O", 0.7574, 0.1428, 0.7237], ["O", 0.5004, 0.149, 0.778], ["O", 0.2501, 0.7146, 0.7444], ["O", 0.2169, 0.002, 0.8188], ["O", 0.8777, 0.6561, 0.8255], ["Hf", 0.3699, 0.0863, 0.7353], ["O", 0.0161, 0.2394, 0.5606], ["Hf", 0.7617, 0.3264, 0.7165], ["O", 0.8422, 0.0557, 0.8134], ["Al", 0.9857, 0.7705, 0.6857], ["O", 0.2383, 0.592, 0.951], ["O", 0.4774, 0.2002, 0.9414], ["Hf", 0.6814, 0.1166, 0.7883], ["O", 0.0645, 0.8426, 0.7982], ["O", 0.7279, 0.9334, 0.5518], ["O", 0.1961, 0.2929, 0.671], ["O", 0.2608, 0.2825, 0.9608], ["O", 0.5487, 0.4947, 0.8104], ["Hf", 0.8254, 0.9697, 0.7144], ["O", 0.87, 0.8789, 0.4594], ["O", 0.7375, 0.0445, 0.9455], ["O", 0.6976, 0.6087, 0.879], ["O", 0.0995, 0.1875, 0.7865], ["O", 0.0299, 0.6103, 0.7633], ["Hf", 0.3922, 0.9353, 0.5741], ["O", 0.0237, 0.9791, 0.5871], ["Hf", 0.4837, 0.3452, 0.7765], ["Hf", 0.123, 0.08, 0.54], ["Hf", 0.612, 0.1047, 0.6453], ["O", 0.4937, 0.0014, 0.5064], ["O", 0.5595, 0.4923, 0.4932], ["Al", 0.9539, 0.736, 0.7837], ["O", 0.2101, 0.3733, 0.5793], ["O", 0.7002, 0.1335, 0.4771], ["Hf", 0.2381, 0.6552, 0.8919], ["O", 0.6722, 0.3043, 0.7765], ["Hf", 0.7953, 0.5551, 0.6214], ["O", 0.4257, 0.4278, 0.9749], ["Hf", 0.5512, 0.8066, 0.7574], ["Hf", 0.6928, 0.4185, 0.5289], ["Hf", 0.2674, 0.8247, 0.8011], ["Hf", 0.1816, 0.9922, 0.8884], ["Hf", 0.5182, 0.2266, 0.8814], ["O", 0.6376, 0.1082, 0.8555], ["O", 0.6188, 0.2697, 0.5498], ["Al", 0.1513, 0.2601, 0.9226], ["O", 0.0529, 0.4674, 0.5037], ["Hf", 0.9022, 0.2595, 0.6103], ["O", 0.8742, 0.4018, 0.6609], ["Hf", 0.7257, 0.5465, 0.8074], ["Hf", 0.6375, 0.0931, 0.5342], ["Hf", 0.0249, 0.0249, 0.8034], ["Hf", 0.5591, 0.5572, 0.9184], ["Hf", 0.812, 0.045, 0.8869], ["O", 0.2264, 0.1688, 0.8813], ["O", 0.6094, 0.3726, 0.8914], ["O", 0.9773, 0.7216, 0.9494], ["O", 0.6723, 0.9489, 0.7563], ["O", 0.231, 0.1165, 0.6047], ["O", 0.121, 0.3647, 0.8788], ["O", 0.6835, 0.5753, 0.5671], ["O", 0.1369, 0.4331, 0.803], ["O", 0.6474, 0.5168, 0.6515], ["O", 0.1939, 0.2359, 0.5005], ["O", 0.9236, 0.5048, 0.9074], ["Al", 0.1944, 0.5639, 0.7693], ["O", 0.1526, 0.4786, 0.7188], ["O", 0.4809, 0.0848, 0.6868], ["O", 0.9344, 0.628, 0.6677], ["O", 0.1362, 0.8045, 0.6735], ["O", 0.3754, 0.8657, 0.983], ["O", 0.8968, 0.8021, 0.7345], ["O", 0.8335, 0.4111, 0.5802], ["O", 0.1621, 0.6491, 0.4655], ["O", 0.5085, 0.3899, 0.7129], ["O", 0.8581, 0.3567, 0.9803], ["O", 0.0287, 0.2145, 0.9536], ["Hf", 0.315, 0.4156, 0.6983], ["O", 0.7133, 0.7241, 0.4918], ["Hf", 0.0053, 0.4876, 0.8477], ["O", 0.3839, 0.9235, 0.7611], ["Hf", 0.8777, 0.6973, 0.8953], ["O", 0.5207, 0.0616, 0.5918], ["O", 0.8394, 0.4183, 0.8372], ["O", 0.942, 0.9105, 0.6619], ["O", 0.9808, 0.0428, 0.7372], ["O", 0.6615, 0.2768, 0.6587], ["Hf", 0.8463, 0.9367, 0.6034], ["Al", 0.1177, 0.3531, 0.5351], ["Al", 0.4122, 0.5862, 0.8174], ["O", 0.9454, 0.313, 0.7301], ["O", 0.496, 0.794, 0.5661], ["O", 0.3694, 0.3709, 0.4654], ["O", 0.1997, 0.0024, 0.9503], ["O", 0.2076, 0.0557, 0.7007], ["O", 0.8014, 0.7537, 0.6013], ["O", 0.4061, 0.573, 0.8773], ["Hf", 0.796, 0.3822, 0.9101], ["O", 0.0098, 0.02, 0.8722], ["O", 0.8466, 0.2225, 0.8939], ["Hf", 0.317, 0.7416, 0.6829], ["O", 0.6758, 0.6911, 0.7732], ["Hf", 0.0812, 0.1969, 0.7145], ["O", 0.8773, 0.8902, 0.9916], ["Hf", 0.6648, 0.7517, 0.5518], ["Hf", 0.2141, 0.281, 0.8249], ["O", 0.0635, 0.6512, 0.8722], ["O", 0.3096, 0.2641, 0.7518], ["O", 0.8222, 0.8603, 0.884]]}, "definitions": "The barrier for holes is the channel's valence edge less the insulator's, and that for electrons is the insulator's conduction edge less the channel's. By our own rule, the glass's valence edge passes over one filled level for every 20 anions, which in oxides usually puts it 0.2 to 0.7 eV under the highest, and with nitrogen can put it further. Its conduction edge passes over up to as many empty levels that are spread over fewer than ten atoms.", "run_times": ["r²SCAN and HSE06 on the channel's crystal in our DFT code (8 atoms): 120 s on 16 vCPUs (Intel Xeon).", "melt, quench and vibrations of the glass with PET-MAD, 6 runs (116 atoms): 1,861 to 2,797 s each on 4 vCPUs (AMD EPYC).", "r²SCAN relaxation of the glass in our DFT code, 6 runs (116 atoms): 190 to 754 s each on 16 vCPUs (AMD EPYC, Intel Xeon).", "levels of the glass in our DFT code, once with HSE06 and twice with dielectric-dependent PBE0, 6 runs (116 atoms): 586 to 992 s each on 16 vCPUs (AMD EPYC, Intel Xeon).", "melt and quench of the insulator on the channel with PET-MAD, 10 runs (220 atoms): 552 to 1,518 s each on 16 vCPUs (AMD EPYC, Intel Xeon).", "r²SCAN relaxation of the stack in our DFT code, 10 runs (220 atoms): 154 to 469 s each on 16 vCPUs (AMD EPYC, Intel Xeon)."]}